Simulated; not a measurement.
{"film": "Cu", "face": "Cu(111)", "precursor": "Cu(dmap)2", "co_reactants": ["B2H6"], "abbreviations": {"Hdmap": "1-dimethylamino-2-propanol, C5H13NO", "dmap": "1-dimethylamino-2-propoxide, C5H12NO"}, "about": "A calculated cycle of thermal atomic layer deposition (ALD), in growth on one face of the film itself, so it says nothing of nucleation on another material. Its values are calculated, and use a measurement only where they say so. The precursor and the process may never have been tried, and volatility wasn't calculated. * marks an adsorbed species, (g) a gas and (s) a solid. Formulas show which atoms are joined, and no multiple bonds.", "caveat": "In rev-vdW-DF2's tests of this slab with Cl, CO and an adatom, a finer k-mesh than the energies' moved an energy of adsorption by up to 0.02 eV (1.4%), a wider cell (where the site was the same) by 0.03 eV (2.2%), and more held layers by 0.04 eV (3.0%), where the percentages are of those energies' mean size.", "series": ["Thermal ALD on Cu(111) with B2H6, in which the metal's precursor changes", "Thermal ALD on Cu(111) from Cu(dmap)2, in which the co-reactant changes", "Thermal ALD from Cu(dmap)2 and B2H6, in which the film or its face changes"], "conditions": "Cu(dmap)2 at 10 Pa for 2 s, then B2H6 at 100 Pa for 10 s, each followed by 5 s in vacuum. Single BH3 units are in equilibrium with larger molecules, which are taken to land as such units with no barrier.", "method": {"slab": "The slab was cut from the crystal at rev-vdW-DF2's lattice (a = 3.608 Å), and is 6.2 Å thick, with its lowest 50% of atoms held.", "dft": "Plane-wave PAW DFT in our DFT code. Each adsorbed fragment and each step was calculated alone on a slab about 11 to 14 Å wide. Learned potentials proposed poses and paths, and rev-vdW-DF2 gave the structures and the adsorbates' harmonic vibrations. r²SCAN+rVV10, optB88-vdW and RPBE are single points on those. optB88-vdW is close kin to rev-vdW-DF2, so their agreement shows little. RPBE has no dispersion, and can leave a molecule unbound on those structures, which acts as a false barrier to its landing, so its kinetics means little for bulky precursors.", "network": "The steps were listed by rule: the loss of each ligand, the scissions of small fragments, chosen transfers of H and of ligands, and the ways to volatile products. A step outside that list may be faster. A metal complex or silane that any of our cycles doses is taken only in the pose in which it lands, even where a step makes it on the face. Some have a form that is lower by 0.2 to about 2 eV, so such a step can be far too slow. A larger ligand breaks down only by the one or two routes that a rough search with the learned potential PET-MAD found easiest, and takes H in one order. That choice matters: for one Ru precursor, adding other cycles' carbon fragments cut the growth 7 to 600 times, and the precursor's own deposition thousands of times.", "rates": "Harmonic transition-state theory, on the adsorbates' own modes less a saddle's lowest, with those under 50 cm⁻¹ raised to that, and ideal gases with their full entropy. There's no tunnelling, and equivalent paths count once. Diffusion and a molecule's landing in its adsorbed state are assumed to have no barrier. An atom joins or leaves a solid, with no barrier, as a bare adatom. On a flat face a lone one usually lies well above the solid, so the last ligand may leave more easily at a real step or island. A metal atom can also do so with one of the face's O, as at a kink, and in a further run with one halogen. Either can give etching, which may or may not be real. Where DFT's layers of a compound film's own elements, or of Al or Zn, gather into islands, atoms also pass straight between those and the solids, which can speed etching as well as growth, though a step's values are a lone adatom's. Other atoms first have to leave theirs.", "simulation": "Our own mean-field rate equations, with 15 sites a nm² and nothing fitted to measurements, ran from the clean face for up to 100 cycles. Residues can go on building up for thousands, so even a growth that isn't marked as still changing may later fall, or stop. By-products never return, one with a metal, Si or B but no C or H leaves no faster than its vapour pressure in that functional allows (where it isn't also a reactant, and the calculated solids and 100 Pa of O2 can make it up; RPBE's is often many powers of ten above the others', and can give false etching), and the face keeps its structure. In a cycle, residues stay on top and block the face, and a solid that their chemical potentials favour is only noted. The precursor was also run by itself, on the steps that all its cycles on this face share, and once more with its metal's carbides, nitrides, oxides and phosphides free to grow and one atomic layer of the film within reach. Any carbon of its own can also become graphite, with no barrier, in a third such run, and in no other. In those three its own O, and its N except on a nitride, are crowded as its other fragments are. No other solid has a surface of its own, so the model can miss the growth of an oxide that ends a real window. The cycles ended sooner only where they repeated exactly, or were very slow to integrate. Any others are marked as still changing if their deposit varied by over 5% plus 0.005 atoms a nm² in the last 30, unless they swing. A swing's mean can depend on the time steps. Si or B that nothing takes up stays adsorbed, so its dose limits itself by assumption. Bare foreign adatoms that are under 1e-20 a site name no solid, unless the face also holds islands of them, or bare carbon chains.", "crowding": "A fragment's binding weakens as in DFT's layers of it, or of one with the same two or more atoms other than H, and steeply beyond the densest, which a small cell can make too sharp for a large ligand. Any other, and NH3, is raised by the layer's spreading pressure times its van der Waals footprint, and if it's volatile by at most its binding. Any attraction in DFT's layers is left out, unless single atoms gather into islands. A gas with a calculated vapour pressure counts as volatile above 1e-4 Pa, a sharp switch that can itself start or stop the growth. Only this cycle's own layers lend their curves, so another cycle on this face may crowd the same fragment differently. A molecule that may lie on top of the layer takes almost no room, so one that evaporates slowly can pile up past a layer. A metal complex's saddle is raised as its reactants are, and any other by the mean of its two sides. There are no hydrogen bonds between unlike species, so NH3 and H2O are hindered too much. In 5678 of our rev-vdW-DF2 calculations of a fragment or a saddle in a layer of another, made after this rule was chosen, the mean rise was 0.52 eV, and 0.80 eV by this rule, whose mean error was 0.50 eV (77% of the rises' mean size). 40% of those layers were of O, CO, Cl or F, and 75% on pure metals. A full layer can jam, since a step's products need their whole size in it, which can give a false lack of growth. Growth can be very sensitive to those sizes: making one residue 7% smaller cut one cycle's a hundredfold, and giving fragments that differ only in H their own sizes, in place of one, moved some onsets by over 200 K, in several functionals alike. The model also assumes that H crowds only H, that bare metal atoms crowd only each other, that a co-reactant's own O, N, halogen, Si, B, Al or Zn species crowd only each other (but for O beside a halide or oxide precursor), and that all the rest crowd each other. In DFT's layers those groups do crowd each other. The assumption stands in for a real layer's defects and for reactions on top of it, so the groups' amounts can add up to more than a real face holds. One further run has a single group. Where a layer was calculated in two cells, and its lone fragment binds more strongly in the wider one than in the narrower, that gain is left out, as is any smaller repulsion. B with one or two H or halogens and no layer of its own is assumed to be crowded as B is, since by its footprint a full layer of B could never leave."}, "checks_against_measurements": ["This model missed our pass mark against published processes (70% of each outcome right, and temperatures within 50 K, better than guessing their median and 75% in order). So did an earlier version, whose cases guided its changes. It ran at its own doses, on flat faces, and is fitted to no case, but wasn't built blind to any. Growth counted, self-limited or not, at any temperature that the paper tried, unless one foreign solid stayed favoured. The figures are rev-vdW-DF2's. Its new cases are too few for a pass. Of 6 processes that grew the metal, it grew it in 3, but all of those are just old cases with one more dose. In 6 that grew an oxide or a nitride, it grew no metal, but nothing else either. For 7 precursors, its temperatures of decomposition were a mean 219 K from the published ones (42% of the absolute temperature; +162 K with its sign), or 120 K (23%; +40 K) if their carbon can become graphite, against 85 K for guessing their median. Many of the published ones are only upper bounds, and one is disputed. On the old cases, which are no test of the changes, it grew the metal in 19 of the 24 that did (RPBE in 4, and rev-vdW-DF2 in 2 if every adsorbate crowds every other), and wrongly in 3 of the 11 that didn't. It was off by 78 K (16%; +58 K) in 18 lowest reported temperatures of growth, against 47 K for guessing, and by 267 K (50%; +255 K) in 8 of decomposition, or 126 K (24%; +37 K) with graphite, against 86 K. Temperatures outside 50 to 650 °C count as those ends, and without graphite 9 of the 15 precursors didn't decompose below 650 °C. Most of the processes that grew the metal burn the ligands of Ru, Rh or Ir, and none confirms the model's growth from a chloride, or of a silicide or an aluminide.", "The model also missed our pass mark on published processes for Co, Cu, Ni, Pt, W and four nitrides, with no silicide or aluminide among them. They were listed beforehand, but the model was then changed after runs on closely related cycles, and a few weren't calculated. In rev-vdW-DF2 it grew the metal in 13 of 15 that did (7 if every adsorbate crowds every other, and 4 in RPBE), though two of those were only a Cu precursor's own decomposition. The count stayed at 13 until more of nitrogen's steps were added, which made it 14, but that came after these results had been seen, so the gain is no test. It grew the metal in just 2 of 12 more that had been set aside as poorer tests. It grew a conducting nitride in 2 of 10 that did, and only from 450 °C. Of 28 that gave an oxide, another nitride or nothing, it wrongly grew the conductor in 11 (4 with that crowding), and nothing in 14. With O₂ or O₃ as the only co-reactant, all 12 processes of Co, Cu, Ni and W really gave oxides, but it gave the metal in 7. It was off by a mean 122 K (23% of the absolute temperature; +89 K with its sign) in 11 lowest reported temperatures of growth, most of all on the nitrides, against 79 K for guessing their median. In 11 temperatures of decomposition, many only bounds and none on Cu or Ni, it was off by 264 K (51%; +264 K), or 135 K (26%; +84 K) with graphite, against 66 K. Those figures count as 650 °C the 2 that didn't grow below that, and the 7 that didn't decompose (1 with graphite).", "Against the tabulated enthalpies of 26 whole reactions of 12 precursors (halides, carbonyls and RuO₄), for each molecule of precursor, the mean absolute error was 1.57 eV (47% of the mean size) in rev-vdW-DF2, 1.59 (47%) in r²SCAN+rVV10, 1.94 (57%) in optB88-vdW and 1.76 (52%) in RPBE. Every one was too far uphill in every method, so the methods' spread doesn't show this error. VASP repeated three of them in all but RPBE, and was a further 0.05 to 0.36 eV uphill (2% to 13% of the error). In rev-vdW-DF2, 93 differences between them of over 0.3 eV (5.1 on average) were 15% off, and 95% had the right sign. So rev-vdW-DF2 missed our pass mark (0.5 eV and 15%). For 3 that burn two precursors' ligands, the mean absolute error was 5.53 eV (8.9% of the mean size) in rev-vdW-DF2, 4.46 (7.1%) in r²SCAN+rVV10, 5.67 (9.1%) in optB88-vdW and 4.88 (7.8%) in RPBE. So rev-vdW-DF2 missed our pass mark (the same).", "Against 15 barriers of small molecules on Ru, Rh, Ir and NiAl, derived from measurements (three are those of functionals that match molecular beams, one of them RPBE), the mean absolute error was 0.41 eV (46% of the mean size) in rev-vdW-DF2, 0.50 (55%) in r²SCAN+rVV10, 0.35 (39%) in optB88-vdW and 0.16 (18%) in RPBE. On average rev-vdW-DF2 put the 7 from the gas 0.56 eV (77%) too low, the 5 splittings on the surface 0.29 eV (31%) too low and the 3 recombinations 0.28 eV (22%) too high. In rev-vdW-DF2, 29 differences between them of over 0.2 eV (0.87 on average) were 58% off, and 86% had the right sign. So rev-vdW-DF2 missed our pass mark (0.2 eV and 25%, with differences under 50% off and 85% right in sign). RPBE met it. Trends between faces are barely tested. No measured case had a halogen, a precursor or a large ligand, or was on Mo or a silicide.", "Against 9 binding energies of H, O and small molecules on Ru, Rh and Ir, derived from measurements, the mean absolute error was 0.33 eV (29% of the mean size) in rev-vdW-DF2, 0.49 (43%) in r²SCAN+rVV10, 0.33 (29%) in optB88-vdW and 0.29 (25%) in RPBE. In rev-vdW-DF2, all of them were too strong. RPBE's error is mostly that of NH₃ and two alkanes, which it binds too weakly or not at all. In rev-vdW-DF2, 7 differences between them of over 0.2 eV (0.61 on average) were 25% off, and 100% had the right sign. So rev-vdW-DF2 missed our pass mark (0.2 eV and 25%, with differences under 50% off and 85% right in sign). Trends between faces are barely tested. No measured case had a halogen, a precursor or a large ligand, or was on Mo or a compound."], "this_network": {"fragments": 93, "steps": {"with a saddle": 143, "with no saddle on their lowest proposed path": 1, "with an estimated top": 1}, "layers": 19}, "how_steps_are_given": "Each functional's list is the reaction energy and the barrier (electronic, in eV), and log10 of the rate constant per second at 200, 300 and 400 °C. All are for the bare face, and count from reactants that lie apart, so crowding changes them. A rate is the constant times each reactant's coverage, and a landing's is for one site at its dose's pressure. The bonds and the prefactor are rev-vdW-DF2's, and the prefactor goes with the electronic barrier at 300 °C. The lists of fastest steps rank only scissions, chosen transfers and desorption, and not additions or most other reverse steps, which may be faster.", "cycle": {"simulation": "rev-vdW-DF2's at 50 °C", "outcome": "unlimited growth", "its last cycle's balance for each Cu atom, to two figures, without traces but with side reactions, which an endless supply of gas can make huge": "Cu(dmap)2(g) → Cu(s) + 0.32 Hdmap(g) + 1.7 CH3N(CH3)CH2C(CH3)O(g) + 0.68 H2(g)", "route": "One closed route along that cycle's net flows, for one unit of Cu. Others run beside it, so its net reaction needn't be the balance. On balance this route takes up no B2H6.", "net": {"reaction": "Cu(dmap)2(g) → Cu(s) + 2 CH3N(CH3)CH2C(CH3)O(g) + H2(g)", "electronic energy, and free energy at 200, 300 and 400 °C with each gas at 1 bar, in eV": {"rev-vdW-DF2": [0.31, -1.78, -2.15, -2.52], "r²SCAN+rVV10": [0.69, -1.4, -1.77, -2.14], "optB88-vdW": [0.39, -1.7, -2.07, -2.44], "RPBE": [-0.35, -2.44, -2.81, -3.18]}, "agreement": "The functionals agree on the sign at 300 °C, where they differ by up to 1.04 eV, or 47% of its mean size.", "by_other_methods": {"about": "Enthalpy at 298 K, partly from measurement. The gases and the solid's free atoms are in each method, in Gaussians, with rev-vdW-DF2's vibrations. The atoms condense by their elements' measured enthalpies of sublimation (CRC Handbook, 2000), and a compound forms from its elements in rev-vdW-DF2. It has no spin–orbit coupling, whose lowering of a heavy atom would put deposition further downhill. No rate or simulation uses it. Against the tabulated enthalpies of 12 reductions of gaseous halides and oxides by H₂, the mean absolute error was 0.46 eV (20% of the mean size) in ωB97M-V, 0.55 (23%) in ωB97M(2) and 0.35 (15%) in CCSD(T). So ωB97M-V missed our pass mark (0.5 eV and 15%). On the 26 reactions by which the slabs' methods were checked, the mean absolute error was 0.72 eV (21% of the mean size) in ωB97M-V, 0.85 (25%) in ωB97M(2) and 0.32 (9.4%) in CCSD(T). On the 3 that burn ligands, the mean absolute error was 1.68 eV (2.7% of the mean size) in ωB97M-V, 1.68 (2.7%) in ωB97M(2) and 0.32 (2.1%) in CCSD(T) (on the 1 that gave a value). No scored case had Rh or Ir.", "enthalpy_at_25_°C_eV": {"ωB97M-V": 0.3, "ωB97M(2)": 0.35}}}, "doses": [{"dose": "Cu(dmap)2", "sum": "Cu(dmap)2(g) → Cu(s) + 2 CH3N(CH3)CH2C(CH3)O(g) + H2(g)", "steps": [{"step": "Cu(dmap)2(g) → Cu(dmap)2*", "rev-vdW-DF2": [-2.25, 0.0, 3.7, 3.7, 3.6], "r²SCAN+rVV10": [-2.65, 0.0, 3.7, 3.7, 3.6], "optB88-vdW": [-2.51, 0.0, 3.7, 3.7, 3.6], "RPBE": [0.02, 0.02, -2.1, -1.9, -1.8]}, {"step": "Cu(dmap)2* → Cu(CH3N(CH3)CH2C(CH3)O)(dmap)* + H*", "times": "2", "rev-vdW-DF2": [0.14, 0.81, 6.4, 7.6, 8.5], "r²SCAN+rVV10": [0.08, 0.78, 6.6, 7.8, 8.7], "optB88-vdW": [0.21, 0.86, 5.8, 7.1, 8.1], "RPBE": [-0.06, 0.95, 4.8, 6.4, 7.4], "bonds_at_the_saddle": "C–H 1.72 Å", "log10_prefactor": 14.7}, {"step": "Cu(CH3N(CH3)CH2C(CH3)O)(dmap)* → Cu(dmap)* + CH3N(CH3)CH2C(CH3)O*", "times": "2", "note": "Its lowest proposed path had no saddle. Any further barrier is the height of a pose on that path over the lowest one.", "rev-vdW-DF2": [0.1, 0.14, 11.6, 11.9, 12.1], "r²SCAN+rVV10": [0.0, 0.1, 12.1, 12.5, 12.7], "optB88-vdW": [0.13, 0.13, 11.3, 11.6, 11.9], "RPBE": [0.32, 0.37, 9.3, 10.0, 10.5], "log10_prefactor": 13.2}, {"step": "Cu(dmap)* → Cu* + dmap*", "rev-vdW-DF2": [0.28, 0.6, 7.0, 8.0, 8.8], "r²SCAN+rVV10": [0.29, 0.63, 6.6, 7.7, 8.5], "optB88-vdW": [0.26, 0.57, 7.2, 8.2, 8.9], "RPBE": [0.52, 0.63, 6.7, 7.8, 8.5], "bonds_at_the_saddle": "Cu–N 3.01 Å", "log10_prefactor": 13.3}, {"step": "Cu(dmap)* + dmap* → Cu(dmap)2*", "rev-vdW-DF2": [0.47, 0.73, 5.4, 6.7, 7.6], "r²SCAN+rVV10": [0.74, 0.88, 3.7, 5.3, 6.5], "optB88-vdW": [0.4, 0.66, 6.1, 7.3, 8.1], "RPBE": [0.17, 0.76, 5.1, 6.4, 7.4], "bonds_at_the_saddle": "Cu–O 2.57 Å", "log10_prefactor": 13.1}, {"step": "CH3N(CH3)CH2C(CH3)O* → CH3N(CH3)CH2C(CH3)O(g)", "times": "2", "rev-vdW-DF2": [0.86, 0.86, 9.5, 10.9, 11.9], "r²SCAN+rVV10": [1.2, 1.2, 5.9, 8.0, 9.4], "optB88-vdW": [1.0, 1.0, 8.0, 9.7, 10.9], "RPBE": [-0.52, 0.0, 13.0, 13.1, 13.1], "log10_prefactor": 18.5}, {"step": "2 H* → H2*", "rev-vdW-DF2": [0.37, 0.91, 4.5, 6.2, 7.4], "r²SCAN+rVV10": [0.67, 1.01, 3.6, 5.4, 6.7], "optB88-vdW": [0.27, 0.94, 4.3, 6.0, 7.2], "RPBE": [0.19, 0.94, 4.3, 6.0, 7.2], "bonds_at_the_saddle": "H–H 1.00 Å", "log10_prefactor": 14.2}, {"step": "H2* → H2(g)", "rev-vdW-DF2": [0.04, 0.04, 11.2, 11.1, 11.0], "r²SCAN+rVV10": [0.05, 0.05, 11.1, 11.1, 11.0], "optB88-vdW": [0.05, 0.05, 11.1, 11.0, 11.0], "RPBE": [-0.02, 0.0, 11.9, 11.6, 11.5], "log10_prefactor": 11.4}, {"step": "Cu* → Cu(s)", "reaction_energy_eV": {"rev-vdW-DF2": -0.81, "r²SCAN+rVV10": -0.97, "optB88-vdW": -0.76, "RPBE": -0.7}}]}]}, "competing_reactions": {"fastest_steps_of_each_reactant_and_ligand": {"Cu(dmap)2*": [{"step": "Cu(dmap)2* → Cu(dmap)* + dmap*", "rev-vdW-DF2": [-0.47, 0.26, 9.4, 9.9, 10.2], "r²SCAN+rVV10": [-0.74, 0.14, 10.6, 10.9, 11.1], "optB88-vdW": [-0.4, 0.27, 9.3, 9.8, 10.2], "RPBE": [-0.17, 0.59, 5.8, 6.9, 7.7], "bonds_at_the_saddle": "Cu–O 2.57 Å", "log10_prefactor": 12.1}, {"step": "Cu(dmap)2* → Cu(CH3N(CH3)CH2C(CH3)O)(dmap)* + H*", "values": "as above"}, {"step": "Cu(dmap)2* + H* → Cu(dmap)* + Hdmap*", "note": "Its top is the highest of several saddles.", "rev-vdW-DF2": [-0.18, 0.75, 6.0, 7.3, 8.2], "r²SCAN+rVV10": [-0.1, 0.9, 4.3, 5.9, 7.1], "optB88-vdW": [-0.13, 0.77, 5.6, 7.0, 8.0], "RPBE": [-0.28, 0.86, 4.8, 6.3, 7.4], "bonds_at_the_saddle": "Cu–O 1.95 Å, O–H 1.49 Å", "log10_prefactor": 13.8}, {"step": "Cu(dmap)2* → Cu(dmap)2(g)", "rev-vdW-DF2": [2.25, 2.25, -5.4, -1.3, 1.5], "r²SCAN+rVV10": [2.65, 2.65, -9.7, -4.8, -1.5], "optB88-vdW": [2.51, 2.51, -8.2, -3.6, -0.4], "RPBE": [-0.02, 0.0, 13.0, 13.1, 13.1], "log10_prefactor": 18.4}], "BH3*": [{"step": "BH3* → BH2* + H*", "rev-vdW-DF2": [0.46, 0.64, 7.1, 8.2, 9.0], "r²SCAN+rVV10": [0.44, 0.66, 6.9, 8.0, 8.8], "optB88-vdW": [0.48, 0.67, 6.9, 8.0, 8.8], "RPBE": [0.41, 0.6, 7.6, 8.6, 9.3], "bonds_at_the_saddle": "B–H 2.00 Å", "log10_prefactor": 13.9}, {"step": "BH3* → BH3(g)", "rev-vdW-DF2": [1.43, 1.43, 1.4, 4.0, 5.8], "r²SCAN+rVV10": [1.79, 1.79, -2.4, 0.8, 3.1], "optB88-vdW": [1.28, 1.28, 3.0, 5.2, 6.8], "RPBE": [0.85, 0.85, 7.5, 9.0, 10.1], "log10_prefactor": 16.5}], "dmap*": [{"step": "dmap* → CH3N(CH3)CH2C(CH3)O* + H*", "rev-vdW-DF2": [0.72, 1.18, 2.8, 4.7, 6.1], "r²SCAN+rVV10": [0.82, 1.28, 1.8, 3.8, 5.3], "optB88-vdW": [0.74, 1.22, 2.4, 4.4, 5.8], "RPBE": [0.42, 1.1, 3.7, 5.4, 6.7], "bonds_at_the_saddle": "C–H 1.68 Å", "log10_prefactor": 15.1}]}, "the_precursor_alone": {"about": "One dose and purge of the precursor on the clean face at 400 °C, in rev-vdW-DF2's simulation.", "gases_given_off_less_taken_up_per_nm2": {"CH3N(CH3)CH2C(CH3)O(g)": 250000, "Cu(dmap)2(g)": -120000, "H2(g)": 120000, "Hdmap(g)": 360}, "left_on_each_nm2": {}, "one_of_its_routes": "Cu(dmap)2(g) → Cu(s) + 2 CH3N(CH3)CH2C(CH3)O(g) + H2(g)", "steps": [{"step": "Cu(dmap)2(g) → Cu(dmap)2*", "values": "as above"}, {"step": "Cu(dmap)2* → Cu(dmap)* + dmap*", "values": "as above"}, {"step": "Cu(dmap)* → Cu* + dmap*", "values": "as above"}, {"step": "dmap* → CH3N(CH3)CH2C(CH3)O* + H*", "times": "2", "values": "as above"}, {"step": "CH3N(CH3)CH2C(CH3)O* → CH3N(CH3)CH2C(CH3)O(g)", "times": "2", "values": "as above"}, {"step": "2 H* → H2*", "values": "as above"}, {"step": "H2* → H2(g)", "values": "as above"}, {"step": "Cu* → Cu(s)", "values": "as above"}]}, "by_thermodynamics": {"about": "Each reactant's most favourable overall reaction by itself or with the film, whatever its rate, among the calculated solids and this network's gases, by rev-vdW-DF2's free energy at 300 °C.", "Cu(dmap)2": {"reaction": "Cu(dmap)2(g) → Cu(s) + 3 C(s) + CO2(g) + N2(g) + 6 CH4(g)", "electronic energy, and free energy at 200, 300 and 400 °C with each gas at 1 bar, in eV": {"rev-vdW-DF2": [-3.91, -9.41, -10.43, -11.43], "r²SCAN+rVV10": [-3.74, -9.24, -10.25, -11.26], "optB88-vdW": [-3.98, -9.49, -10.5, -11.51], "RPBE": [-5.63, -11.13, -12.14, -13.15]}, "agreement": "The functionals agree on the sign at 300 °C, where they differ by up to 1.89 eV, or 17% of its mean size."}, "B2H6": {"reaction": "B2H6(g) → 2 B(s) + 3 H2(g)", "electronic energy, and free energy at 200, 300 and 400 °C with each gas at 1 bar, in eV": {"rev-vdW-DF2": [-0.13, -1.41, -1.61, -1.82], "r²SCAN+rVV10": [0.07, -1.22, -1.42, -1.63], "optB88-vdW": [0.03, -1.26, -1.46, -1.67], "RPBE": [0.27, -1.01, -1.21, -1.42]}, "agreement": "The functionals agree on the sign at 300 °C, where they differ by up to 0.40 eV, or 28% of its mean size."}}, "decomposition_in_the_gas": {"method": "Single points in Gaussian bases in our DFT code, on PBE0-D3(BJ) structures, for the single steps that a search with the learned potential OrbMol-v2 found likeliest. Saddles have transition-state theory's rates, and bonds that break without one a ceiling, from rejoining at every collision. The rates are for 10 Pa of the vapour in 100 Pa of N2, and are forward ones alone, so less is lost where the products rejoin. Surfaces, chains and routes of several steps aren't counted, and can be far faster. Against 5 measured rates of silanes' and aluminium alkyls' eliminations at high pressure, the rates were off by a mean factor of 18.1 in ωB97M-V, 19.8 in PBE0-D3(BJ) and 86.0 in r²SCAN-D4. As free-energy barriers, in ωB97M-V, 8 differences between them of over 0.2 eV (0.68 on average) were 29% off, and 100% had the right sign. So ωB97M-V missed our pass mark (tenfold, with differences under 50% off and 85% right in sign). No transition metal's rate was checked, nor the slowing at low pressure. These rates aren't in the simulation.", "Cu(dmap)2": {"fastest_at_400_°C": "Cu(dmap)2 → CuH(dmap) + CH3N(CH3)CH2C(CH3)O", "log10 of the calculated channels' forward rate per second at 200, 300 and 400 °C": {"ωB97M-V": [-3.4, -0.4, 1.7], "PBE0-D3(BJ)": [-2.5, 0.4, 2.4], "r²SCAN-D4": [-1.3, 1.3, 3.2], "ωB97M(2)": [-3.2, -0.2, 1.9]}}, "B2H6": {"fastest_at_400_°C": "BH3 → BH + H2", "doubts": ["These are the rates of the route through single BH3 alone, and neither the vapour's rate nor a ceiling on it: at 300 °C it's mostly oligomers, which may decompose far faster by themselves.", "The splitting of B2H6 isn't counted as decomposition. In ωB97M-V, under 0.1% of the formula units in 10 Pa are single BH3 at 100 °C, and 12.3% at 400 °C. The total lacks their reactions with each other, and the oligomers' own channels."], "log10 of the calculated channels' forward rate per second at 200, 300 and 400 °C": {"ωB97M-V": [-31.9, -23.5, -17.6], "PBE0-D3(BJ)": [-34.6, -25.7, -19.4], "r²SCAN-D4": [-33.9, -25.1, -19.0], "ωB97M(2)": [-32.9, -24.3, -18.2], "CCSD(T)": [-30.6, -22.4, -16.6]}}}}, "simulated_growth": {"about": "Simulated every 25 °C. Growth is the metal's atoms a nm² in the last cycle, and counts from 0.15. It's unlimited, as in chemical vapour deposition, if it's over 30 or if a dose of the precursor by itself still deposits over a quarter as much after 200 to 1,900 s of it, on the shared steps, which lack any traps or routes that this cycle's add. That deposit may then still be changing, by tenfold or more. What one reactant deposits otherwise is named at about that share, and etching is a net loss of the metal. Such rates assume an endless supply of gas. Self-limited growth needn't be saturated, since the cycle may clear the residues that stop a reactant by itself. A window is where growth is self-limited, the metal's share of the deposit is within 9 at.% of the film's, the precursor doesn't go on depositing with its residues, and no foreign solid is named. One is named only if it's favoured at the end of every dose (in unlimited growth, of the precursor's), among the elements and the incomplete set of compounds, nearly all binary, that were calculated. The face also has to hold over one atom a nm² of each of its foreign elements, even if only in whole ligands, so a solid may be favoured within a window too. Of several, the one that gains most for each of its atoms is named, though another may be more stable. All four functionals put every checked deposition from a halide, a carbonyl or RuO4 too far uphill, by about half of its enthalpy's mean size, so a lack of growth, or etching, may be false even where they agree.", "doubt": "Published ALD with this precursor runs at 80 to 175 °C, so any deposition by itself there, and the unlimited growth that follows from it, are probably false. As the precursor lands, a ligand already lets go of much of its hold on the metal, so its binding includes that, and its first barriers aren't those of the whole molecule. Whether a search finds such a form is partly chance, and can make similar precursors' binding differ by over 2 eV. The precursor's carbon has no sink in the model's main runs, so any that stays shuts the face, and limits the growth by assumption. A lack of deposition by the precursor alone, or a window's upper end, is therefore no sign that it's stable. In the other limit, if its carbon can also become graphite with no barrier, which may be too easy, the precursor alone first goes on depositing at 50 °C in rev-vdW-DF2. Only bare C atoms and chains become graphite, so any other fragments can jam the face, and delay that by over 100 K.", "rev-vdW-DF2": {"outcomes": {"50 to 125 °C": "unlimited growth", "150 to 650 °C": "unlimited growth, with solid B favoured"}, "°C": [100, 150, 200, 250, 300, 350, 400], "Cu in a cycle": [1000, 2500, 14000, 65000, 130000, 130000, 120000], "Cu from the precursor alone, with no sink for its carbon": [1000, 2500, 14000, 65000, 130000, 130000, 120000], "Cu from the precursor alone, if its residues can form solids, and its carbon graphite, with no barrier": [1000, 2500, 14000, 65000, 130000, 130000, 120000], "C left in broken ligands by its first dose": [0, 0, 0, 0, 0, 0, 0]}, "r²SCAN+rVV10": {"outcomes": {"50 to 75 °C": "unlimited growth", "100 to 400 °C": "unlimited growth, with solid B favoured", "425 to 475 °C": "unlimited growth, with solid B13C2 favoured", "500 to 625 °C": "unlimited growth, with solid C favoured", "650 °C": "unlimited growth, with solid B favoured"}, "°C": [100, 150, 200, 250, 300, 350, 400], "Cu in a cycle": [330, 680, 5400, 22000, 82000, 130000, 120000], "Cu from the precursor alone, with no sink for its carbon": [330, 760, 5400, 22000, 82000, 130000, 120000], "Cu from the precursor alone, if its residues can form solids, and its carbon graphite, with no barrier": [330, 760, 5400, 22000, 82000, 130000, 120000], "C left in broken ligands by its first dose": [0, 0.13, 0.042, 0.024, 0.014, 0.0089, 0.43]}, "optB88-vdW": {"outcomes": {"50 to 150 °C": "unlimited growth", "175 to 650 °C": "unlimited growth, with solid B favoured"}, "°C": [100, 150, 200, 250, 300, 350, 400], "Cu in a cycle": [88, 910, 8300, 38000, 120000, 130000, 120000], "Cu from the precursor alone, with no sink for its carbon": [88, 910, 8300, 38000, 120000, 130000, 120000], "Cu from the precursor alone, if its residues can form solids, and its carbon graphite, with no barrier": [88, 910, 8300, 38000, 120000, 130000, 120000], "C left in broken ligands by its first dose": [0, 0, 0, 0, 0, 0, 0]}, "RPBE": {"outcomes": {"50 to 200 °C": "no growth of Cu", "225 to 650 °C": "no growth of Cu, with solid B favoured"}, "°C": [100, 150, 200, 250, 300, 350, 400], "Cu in a cycle": [0, 0, 0, 0, 0, 0, 0], "Cu from the precursor alone, with no sink for its carbon": [0, 0, 0, 0, 0, 0, 0], "Cu from the precursor alone, if its residues can form solids, and its carbon graphite, with no barrier": [0, 0, 0, 0, 0, 0, 0], "C left in broken ligands by its first dose": [0, 0, 0, 0, 0, 0, 0], "at_400_°C_where_the_cycles_give_no_growth": {"left_on_each_nm2": {"B*": 24}, "most_limiting_step": "Cu(dmap)2* → Cu(dmap)* + dmap*, in the dose and purge of Cu(dmap)2. Its barrier on the bare face is 0.59 eV. Made ten times faster both ways, it raises the growth a few cycles later from 2.9e-06 to 2.1e-05, the most of 11 tried that pile up no residue. Over the last 20 of 200 more cycles the mean growth is 2.1e-05 with that haste, and 2.9e-06 without."}}, "rev-vdW-DF2, if every adsorbate crowds every other": {"50 to 125 °C": "unlimited growth", "150 °C": "unlimited growth, with solid B favoured", "175 to 650 °C": "no growth of Cu, with solid B favoured"}}, "one_simulated_cycle": {"about": "Cycle 3 of rev-vdW-DF2's simulation at 50 °C, on each nm². Only the largest amounts are given.", "doses": [{"dose": "Cu(dmap)2", "gases_given_off_less_taken_up": {"CH3N(CH3)CH2C(CH3)O(g)": 2600, "Cu(dmap)2(g)": -1600, "H2(g)": 1100, "Hdmap(g)": 490, "BH2OCH(CH2N(CH3)2)(CH3)(g)": 0.028}, "left_after_its_purge": {"dmap*": 2.0, "H*": 0.87}}, {"dose": "B2H6", "gases_given_off_less_taken_up": {"BH2OCH(CH2N(CH3)2)(CH3)(g)": 2.0, "H2(g)": 1.3, "B2H6(g)": -1.0}, "left_after_its_purge": {"H*": 0.28}}]}, "simulated_window_up_to_400_°C": {"rev-vdW-DF2": "none", "r²SCAN+rVV10": "none", "optB88-vdW": "none", "RPBE": "none", "agreement": "No functional has one.", "rev-vdW-DF2, if every adsorbate crowds every other": "none"}}